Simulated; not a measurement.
{"formula": "Y4Hf3O12", "space_group": "P-1", "property": "point defect", "of": {"defect": "interstitial H"}, "method": {"name": "DD-RSH-CAM supercell at one k-point, with the atoms held where r²SCAN left them after a search in PBEsol, and corrected for its size", "program": "VASP 6.6.1, with our DFT code for the band gap and the permittivities, and pydefect 0.10.1 for the correction", "known_error": "Hydrogen's levels were 0.13 eV from measured ones on average in eight semiconductors, though in wide gaps it came out deep where a shallow state is also seen."}, "notes": ["Charges from +1 to −1 were calculated, in a supercell of 114 atoms whose images lie 9.7 Å apart. There, at one mean-value k-point, away from Γ, VASP relaxed eleven defect structures with PBEsol, and then, with r²SCAN, the best at each charge that the defect held. A relaxation stops, often at its first step in the second functional, once it is predicted to gain under 4 meV more in the first or 8 meV in the second, and that gain is counted. One that runs out of steps may have up to 50 meV left. The size correction (after Kumagai and Oba) uses a static permittivity of 17 to 21 by axis.", "VASP then ran DD-RSH-CAM on four of the defect's structures and on the perfect cell, with the atoms held. Those are the states that were stable in r²SCAN or might become so, and the hybrid hasn't tested any other charge. The valence-band top is the perfect cell's highest level, moved by r²SCAN's step from its k-point to the true top, and the gap of 7.4 eV is DD-RSH-CAM's by our DFT code. These values leave out spin–orbit coupling, which hardly changes the ground state's gap. DD-RSH-CAM's share of exact exchange falls from 100% at short range to 24% at long range, which is the inverse of the crystal's electronic permittivity, and is half way between at 0.3 Å. Where a band edge is made of d levels whose shell isn't full, DD-RSH-CAM's gap can be far too wide: by 1 to 3 eV in the monoxides from MnO to NiO (Liu et al., 2020, J. Phys.: Condens. Matter 32, 015502). In our tests it is 0.7 eV too wide in TiO₂, whose shell is empty, and in LiCoO₂, whose cobalt has no moment, it is 6.5 eV where HSE06 gives 4.2.", "Only its likeliest places were calculated, so a lower one may have been missed. Only the nearest neighbours are listed, so longer bonds may be left out.", "The remaining notes are on the crystal's structure and ground state.", "The gap in r²SCAN is typically 20 to 30% too narrow, by our tests."], "caution": "The crystal's structure or ground state is in some doubt; see the notes after the results.", "structure": {"cell": {"a": 6.336, "b": 6.432, "c": 12.714, "alpha": 99.26, "beta": 99.21, "gamma": 99.31}, "sites": [["Y", "2i", 0.1139, 0.1332, 0.4016], ["Y", "2i", 0.1909, 0.3888, 0.6822], ["Y", "2i", 0.2045, 0.3902, 0.1815], ["Y", "2i", 0.358, 0.6951, 0.9483], ["Hf", "2i", 0.1073, 0.1426, 0.9055], ["Hf", "2i", 0.3525, 0.6708, 0.4476], ["Hf", "2i", 0.4911, 0.9929, 0.7467], ["O", "2i", 0.0647, 0.8337, 0.9622], ["O", "2i", 0.0698, 0.4129, 0.8426], ["O", "2i", 0.0916, 0.8182, 0.4615], ["O", "2i", 0.0952, 0.4338, 0.343], ["O", "2i", 0.1796, 0.0545, 0.7165], ["O", "2i", 0.1851, 0.0328, 0.2039], ["O", "2i", 0.3132, 0.402, 0.028], ["O", "2i", 0.3287, 0.423, 0.534], ["O", "2i", 0.4223, 0.076, 0.9046], ["O", "2i", 0.4263, 0.7005, 0.2944], ["O", "2i", 0.4273, 0.6835, 0.7783], ["O", "2i", 0.476, 0.1161, 0.4106]], "relaxed_in": "r²SCAN", "starting_structure": "a guess, made by putting other elements into another crystal's structure, and relaxing or resizing it with learned potentials"}, "values": {"host_band_gap_eV": 7.37, "stable_charges": [1, -1], "transition_levels": [{"charges": "+1/-1", "above_valence_band_eV": 4.52, "below_conduction_band_eV": 2.85}]}, "ground_state": {"method": "r²SCAN", "program": "our DFT code", "energy_above_hull_meV_per_atom": 10, "magnetic_order": "none"}, "notes_on_the_results": {"notes": ["As the Fermi level rises through the gap, the defect's charge goes from +1 to −1. (+1/−1) lies 4.52 eV above the valence-band top and 2.85 eV below the conduction-band bottom. It takes more than one electron at once (negative U), and there the charge 0 lies 1.45 eV higher.", "Counting from the valence-band top, the study from r²SCAN's energies, in HSE06's gap of 6.1 eV, has (+1/−1) at 3.50 eV. That puts (+1/−1) 2.62 eV below HSE06's conduction-band bottom.", "At a charge of +1, it has 1 O at 0.98 Å. At a charge of −1, it has 1 Hf at 2.05 Å, 2 Y at 2.23 to 2.29 Å and 3 O at 2.36 to 2.41 Å.", "The remaining notes are on the crystal's structure and ground state.", "The crystal lies 10 meV per atom above another structure of this formula, one from our own calculations in space group P-1 too but with its atoms arranged differently."]}, "run_times": {"this_property": ["Our DFT code, r²SCAN DFPT permittivity and Born charges with their ground state (38 atoms, 24 k-points, further k-points of its own for the field's response): 34 s on 16 vCPUs (AMD EPYC).", "Our DFT code, RPA@r²SCAN dielectric matrix at one q-point with its ground state (38 atoms, 2 k-points, 2,066 empty bands, 150 eV screening cutoff): 2.9 min on 16 vCPUs (Intel Xeon).", "Our DFT code, DD-RSH-CAM single point (38 atoms, 12 k-points): 3.6 min on 16 vCPUs (AMD EPYC).", "Our DFT code, DD-RSH-CAM's screened stand-in single point with band energies (38 atoms, 12 k-points, bands at 6 k-points): 5.8 min on 16 vCPUs (AMD EPYC).", "Our DFT code, r²SCAN single point (38 atoms, 24 k-points): 10 s on 16 vCPUs (AMD EPYC).", "Our DFT code, HSE06 single point with band energies (38 atoms, 12 k-points, bands at 6 k-points): 7.8 min on 16 vCPUs (AMD EPYC).", "Our DFT code, r²SCAN single point with band energies (38 atoms, 50 k-points, bands at 4 k-points): 20 s on 16 vCPUs (Intel Xeon).", "Our DFT code, r²SCAN DFPT Γ-point phonons, permittivity and Born charges with their ground state (38 atoms, 24 k-points, further k-points of its own for the field's response): 3.6 min on 16 vCPUs (AMD EPYC).", "pydefect, finite-size charge corrections, 21 runs: 2 to 4 s each on 4 vCPUs (AMD EPYC), summing to 58 s.", "Its runs, timed or not, include those on the perfect crystal, and the semilocal search for the defect's structures."]}}